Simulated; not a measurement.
{"film": "hydrogenated amorphous silicon nitride (SiN:H) with 20% H", "guest": "Mo", "charge": "+1", "method": "Plane-wave PAW DFT in our DFT code, at Γ, in fixed periodic cells with one added atom of the guest. Many starts were proposed by a learned potential, and r²SCAN found every structure here, with a cutoff of 330 eV, coarse grids and a held total spin. Energies are single points at those structures, with a free spin and the program's search for lower electronic states, in r²SCAN, r²SCAN+rVV10 and PBEsol at 570 eV, and in HSE06 and DD-PBE0 at 510 eV. (The cutoffs are smooth, and the program's warnings quote their upper ends, 10% higher.) Another method may prefer another site, spin or path than r²SCAN's. DD-PBE0 is PBE0 with 1/ε∞ of exact exchange, here 0.28. A full shell with a wide gap was tested for a magnetic state only in r²SCAN. There is no spin–orbit coupling, and no thermal or zero-point term. A cell's highest filled and lowest empty Kohn–Sham levels are given where they lie at the guest, shifted for its images, which can put them outside the gap.", "cells": "The film is modelled by 5 periodic cells, with no surface, which were chosen from 12 for a low energy and a wide gap. Each was built from chosen groups, with no dangling bond, by Wooten, Winer and Weaire's bond switching on our own rough springs, at a chosen 2.5 g/cm³, so its chemistry is assumed, and a deposited film has more defects. The learned potential PET-MAD-S 1.6 then relaxed each, with or without a brief anneal, and kept whichever of 40 or more local disturbances lowered it, and r²SCAN+rVV10 relaxed it to zero stress. This record uses 4 of them. Once relaxed, the fourth has one twofold N.", "check_against_measurements": "This has only loose comparisons. r²SCAN's barrier of Cu⁺ is 31% over a tracer's 1.1 eV in a CVD nitride with 16% H (Gupta et al., Appl. Phys. Lett., 1992, where the charge is our assumption). Na⁺'s is nine times a fit to flat-band shifts, whose prefactor is too low for a hop in the bulk. In the method's main check, which it missed, singly charged ions' barriers in SiO₂ and As₂Se₃ were about a quarter too low.", "known_errors": "Cells' barriers scatter by a median 21% of their mean. A missed chain leaves a barrier too high, and a missed site too low. Searched twice as hard from another seed, 11 barriers under 2.8 eV moved by a mean of 7% (37% at worst). Higher ones are usually too high: 11 moved by a mean of 12% (39% at worst), mostly downwards. The RPA, at r²SCAN's structures, differed from 113 full shells' barriers by a mean of 4%, and VASP's r²SCAN from 14 barriers by 1%. In cells four times as large, 9 barriers at charge +1 moved by a mean of 1.4%, and 3 other saddles weren't found again. Real films have rarer and deeper traps, and other defects, than a few small cells do.", "film_alone": {"atoms_in_a_cell": {"Si": 44, "N": 62, "H": 26}, "density_g_per_cm3": 2.55, "r²SCAN_permittivity_at_Γ_as_a_median_of_three_cells": {"static": 6.71, "optical": 3.53}, "gap_at_Γ_eV": {"r²SCAN": 4.3, "r²SCAN+rVV10": 4.19, "PBEsol": 3.71, "HSE06": 5.17, "DD-PBE0": 6.19}, "flaws_summed_over_these_cells": {"N with 4 bonds": 1, "N with 2 bonds": 1}}, "definitions": "A cell's barrier is the highest top on the lowest chain of hops found that takes the guest from its lowest site to a site at least 10 Å away, and counts from the lowest site. The search, in r²SCAN, pulled the guest from the low sites in many directions, ran elastic bands between some of them, converged the saddles that mattered, and relaxed to both sides of each. The other methods were run only at the first site and r²SCAN's one or two highest tops, so they can miss their own highest. It's that atom's own barrier, with no field and no other defect. The charge is the whole cell's, and the barrier has no correction for its images. The film's strain energy is that of its atoms as they stand, with the guest taken away, over the untouched film. Its lasting change compares the last site with the first, each emptied and relaxed. Two of the film's atoms count as bonded up to 0.33 Å over their covalent radii's sum, unless both are Si, Ge, B or P and they share two or more N, O or C neighbours. A bond is listed as broken or made only if their distance also changes by over 0.5 Å, and a metal's contacts with metals, Si or Ge aren't listed.", "this_charge's_mean_energy_over_the_stablest_at_mid-gap_eV": {"r²SCAN": 0.04, "HSE06": 0.0}, "methods_spread_percent_of_r²SCAN's": 3, "methods_agree_on_the_cells'_order": false, "rates": {"about": "log₁₀ of the rate a second of such a move, from each method's mean barrier, with an assumed prefactor of 10¹³ a second, no field, and the film and the charge unchanged. An error of 0.2 eV is 1.5 powers of ten at 400 °C.", "100 °C": {"r²SCAN": -26.6, "r²SCAN+rVV10": -26.7, "PBEsol": -25.4, "HSE06": -26.0, "DD-PBE0": -26.3, "r²SCAN's_slowest_and_fastest_cells": [-28.9, -24.1]}, "400 °C": {"r²SCAN": -8.9, "r²SCAN+rVV10": -9.0, "PBEsol": -8.3, "HSE06": -8.6, "DD-PBE0": -8.8, "r²SCAN's_slowest_and_fastest_cells": [-10.2, -7.6]}}, "by_cell": {"cell 1": {"search": "10 paths that a learned potential proposed, 225 pulls and 13 bands met 139 sites and 30 converged saddles, in 10,165 force calls, of which the last 3,624 gained little or nothing.", "r²SCAN": {"lowest_site": {"film's_bonds_changed": {"broken": {"N–H": 1}}, "neighbours_Å": "H 1.69, N 2.06, N 2.33, N 2.50, N 2.50, N 2.63", "guest's_Bader_charge_e": 1.56, "cell's_moment_μB": 3.0, "guest's_Hirshfeld_moment_μB": 2.55, "highest_filled_level": {"over_the_film's_valence_edge_eV": 0.49, "share_on_the_guest": 0.53}, "lowest_empty_level": {"over_the_film's_valence_edge_eV": 2.72, "share_on_the_guest": 0.65}, "film's_strain_energy_eV": 6.08}, "highest_top": {"distance_from_the_lowest_site_Å": 8.8, "film's_bonds_changed_since_then": {"made": {"N–H": 1}}, "neighbours_Å": "H 1.92, N 2.25, N 2.37, H 2.41, N 2.46", "guest's_Bader_charge_e": 1.09, "cell's_moment_μB": 3.0, "guest's_Hirshfeld_moment_μB": 2.73, "highest_filled_level": {"over_the_film's_valence_edge_eV": 1.11, "share_on_the_guest": 0.36}, "lowest_empty_level": {"over_the_film's_valence_edge_eV": 1.84, "share_on_the_guest": 0.61}, "film's_strain_energy_eV": 2.57}, "hops": [{"top_eV": 2.45, "next_site_eV": 1.19, "neighbours_there_Å": "N 2.01, N 2.18, N 2.25, Si 2.52", "guest_moves_Å": 1.5, "film's_largest_move_Å": 2.7, "lesser_sites_passed": 2}, {"top_eV": 2.52, "next_site_eV": 1.1, "neighbours_there_Å": "H 1.68, N 2.20, Si 2.54, N 2.70", "guest_moves_Å": 2.0, "film's_largest_move_Å": 2.0, "lesser_sites_passed": 2}, {"top_eV": 2.56, "neighbours_at_the_top_Å": "H 1.69, N 2.25, N 2.35", "next_site_eV": 0.91, "guest_moves_Å": 1.9, "film's_largest_move_Å": 1.3, "lesser_sites_passed": 1}, {"top_eV": 2.69, "neighbours_at_the_top_Å": "H 1.65, H 1.67, N 2.27, H 2.31, Si 2.50, Si 2.71, N 2.80, N 2.85", "next_site_eV": 1.48, "neighbours_there_Å": "H 1.70, H 1.88, N 2.22, H 2.33, Si 2.54, N 2.75, N 2.78", "guest_moves_Å": 1.8, "film's_largest_move_Å": 1.9, "lesser_sites_passed": 2}, {"top_eV": 2.47, "neighbours_at_the_top_Å": "H 1.68, N 2.18, Si 2.53, N 2.63", "next_site_eV": 0.93, "neighbours_there_Å": "H 1.72, N 2.23, N 2.33, N 2.48, Si 2.54, N 2.58", "guest_moves_Å": 3.0, "film's_largest_move_Å": 1.5, "lesser_sites_passed": 3}, {"top_eV": 2.75, "neighbours_at_the_top_Å": "H 1.92, N 2.25, N 2.37, H 2.41, N 2.46", "next_site_eV": 0.2, "neighbours_there_Å": "H 1.70, N 2.15, N 2.26, N 2.31, N 2.35, N 2.48", "guest_moves_Å": 2.3, "film's_largest_move_Å": 2.2, "lesser_sites_passed": 3}], "film's_bonds_changed_at_the_end": {"broken": {"N–H": 1}, "made": {"N–H": 1}}, "lasting_change_in_the_film_eV": 0.0}}, "cell 2": {"search": "9 paths that a learned potential proposed, 594 pulls (31 of them drawing together atoms of the film that had lost a bond) and 33 bands met 370 sites and 73 converged saddles, in 29,922 force calls, of which the last 7,992 gained little or nothing.", "r²SCAN": {"lowest_site": {"film's_bonds_changed": {"broken": {"N–H": 1}}, "guest's_Bader_charge_e": 1.58, "cell's_moment_μB": 3.0, "guest's_Hirshfeld_moment_μB": 2.47, "highest_filled_level": {"over_the_film's_valence_edge_eV": 0.33, "share_on_the_guest": 0.55}, "lowest_empty_level": {"over_the_film's_valence_edge_eV": 2.45, "share_on_the_guest": 0.6}, "film's_strain_energy_eV": 5.67}, "highest_top": {"distance_from_the_lowest_site_Å": 3.3, "film's_bonds_changed_since_then": "none", "neighbours_Å": "H 1.69, N 2.13, N 2.15, N 2.30, N 2.33, N 2.67", "guest's_Bader_charge_e": 1.5, "cell's_moment_μB": 3.0, "guest's_Hirshfeld_moment_μB": 2.44, "highest_filled_level": {"over_the_film's_valence_edge_eV": 0.65, "share_on_the_guest": 0.62}, "lowest_empty_level": {"over_the_film's_valence_edge_eV": 2.5, "share_on_the_guest": 0.6}, "film's_strain_energy_eV": 7.38}, "hops": [{"top_eV": 2.12, "top_is": "the highest point of a pull or a band, as no saddle converged", "neighbours_at_the_top_Å": "H 1.71, N 2.05, N 2.27, N 2.46", "next_site_eV": 0.6, "guest_moves_Å": 2.1, "film's_largest_move_Å": 2.1, "lesser_sites_passed": 1}, {"top_eV": 2.84, "neighbours_at_the_top_Å": "H 1.69, N 2.13, N 2.15, N 2.30, N 2.33, N 2.67", "next_site_eV": 1.23, "neighbours_there_Å": "H 1.65, N 2.17, N 2.19, N 2.19, N 2.21", "guest_moves_Å": 2.2, "film's_largest_move_Å": 2.9, "lesser_sites_passed": 2}, {"top_eV": 2.09, "neighbours_at_the_top_Å": "H 1.62, N 2.10, N 2.29, N 2.43, N 2.85", "next_site_eV": 0.97, "neighbours_there_Å": "H 1.66, N 2.23, N 2.31, N 2.36, N 2.58", "guest_moves_Å": 1.6, "film's_largest_move_Å": 3.0, "lesser_sites_passed": 1}, {"top_eV": 1.77, "neighbours_at_the_top_Å": "H 1.66, N 2.19, H 2.24, N 2.30, N 2.69, N 2.72", "next_site_eV": 0.86, "neighbours_there_Å": "H 1.67, H 1.83, N 2.09, N 2.27, N 2.82", "guest_moves_Å": 3.2, "film's_largest_move_Å": 3.4, "lesser_sites_passed": 4}, {"top_eV": 2.56, "neighbours_at_the_top_Å": "H 1.80, H 1.81, N 2.28", "next_site_eV": 1.39, "neighbours_there_Å": "H 1.79, N 2.25, N 2.39", "guest_moves_Å": 1.0, "film's_largest_move_Å": 2.6, "lesser_sites_passed": 5}, {"top_eV": 2.59, "top_is": "the highest point of a pull or a band, as no saddle converged", "next_site_eV": 1.78, "neighbours_there_Å": "H 1.80, H 2.02, N 2.08, H 2.17, N 2.63", "guest_moves_Å": 6.7, "film's_largest_move_Å": 1.8, "lesser_sites_passed": 6}], "film's_bonds_changed_at_the_end": {"broken": {"N–H": 1}, "made": {"N–H": 2}}, "lasting_change_in_the_film_eV": 0.28}}, "cell 3": {"search": "8 paths that a learned potential proposed, 597 pulls (28 of them drawing together atoms of the film that had lost a bond) and 23 bands met 245 sites and 59 converged saddles, in 26,154 force calls, of which the last 7,774 gained little or nothing.", "r²SCAN": {"lowest_site": {"film's_bonds_changed": {"broken": {"N–H": 1}}, "neighbours_Å": "H 1.70, N 2.08, N 2.24, N 2.24, N 2.33, N 2.61", "guest's_Bader_charge_e": 1.52, "cell's_moment_μB": 3.0, "guest's_Hirshfeld_moment_μB": 2.45, "highest_filled_level": {"over_the_film's_valence_edge_eV": 0.33, "share_on_the_guest": 0.46}, "lowest_empty_level": {"over_the_film's_valence_edge_eV": 2.52, "share_on_the_guest": 0.63}, "film's_strain_energy_eV": 5.41}, "highest_top": {"distance_from_the_lowest_site_Å": 2.7, "film's_bonds_changed_since_then": {"made": {"N–H": 1}}, "guest's_Bader_charge_e": 0.87, "cell's_moment_μB": 3.0, "guest's_Hirshfeld_moment_μB": 2.6, "highest_filled_level": {"over_the_film's_valence_edge_eV": 0.12, "share_on_the_guest": 0.62}, "lowest_empty_level": {"over_the_film's_valence_edge_eV": 1.7, "share_on_the_guest": 0.61}, "film's_strain_energy_eV": 2.33}, "hops": [{"top_eV": 2.02, "neighbours_at_the_top_Å": "N 2.20, N 2.29, H 2.35, N 2.38, N 2.72", "next_site_eV": 1.58, "neighbours_there_Å": "H 1.69, N 2.22, N 2.30, Si 2.54, N 2.77", "guest_moves_Å": 1.0, "film's_largest_move_Å": 2.6, "lesser_sites_passed": 3}, {"top_eV": 3.05, "next_site_eV": 1.03, "neighbours_there_Å": "H 1.95, N 2.19, N 2.24, N 2.56, Si 2.57", "guest_moves_Å": 5.3, "film's_largest_move_Å": 3.2, "lesser_sites_passed": 8}, {"top_eV": 2.87, "neighbours_at_the_top_Å": "H 1.88, N 2.21, N 2.27, Si 2.29, H 2.30, N 2.62, N 2.63", "next_site_eV": 0.79, "neighbours_there_Å": "H 1.96, N 2.05, N 2.18, Si 2.37, N 2.43", "guest_moves_Å": 3.0, "film's_largest_move_Å": 3.0, "lesser_sites_passed": 3}, {"top_eV": 2.84, "neighbours_at_the_top_Å": "N 1.90, N 2.10, Si 2.36, N 2.45, N 2.83", "next_site_eV": 1.79, "neighbours_there_Å": "N 2.08, N 2.18, N 2.25, N 2.27, Si 2.43, Si 2.50, N 2.60", "guest_moves_Å": 2.4, "film's_largest_move_Å": 0.6}, {"next_site_eV": 0.79, "guest_moves_Å": 2.9, "film's_largest_move_Å": 0.8, "lesser_sites_passed": 1}, {"top_eV": 2.72, "neighbours_at_the_top_Å": "H 1.97, H 2.23, N 2.24, N 2.46, N 2.50", "next_site_eV": 1.43, "neighbours_there_Å": "H 1.70, H 1.87, N 2.30, N 2.46, Si 2.47", "guest_moves_Å": 2.5, "film's_largest_move_Å": 1.1}], "film's_bonds_changed_at_the_end": {"broken": {"Si–H": 1}, "made": {"N–H": 1}}, "lasting_change_in_the_film_eV": -0.98}}}, "doubts": ["Some of these results are doubtful; see the notes after them."], "notes_on_the_results": {"doubts": ["At the highest top in cell 1, the state in HSE06 and DD-PBE0 has a moment of about 5 μB, but the structure was found with 3.", "At the highest top in cell 1, the program questions the state or energy in HSE06 and DD-PBE0 (changed_orbitals).", "In the single step over the highest top in cell 1, one of the film's atoms moves 1.3 Å, and the guest only 0.2 Å. That may be what frees the guest, or a lower chain may avoid it.", "At the highest top in cell 4, the state in r²SCAN, r²SCAN+rVV10, PBEsol, HSE06 and DD-PBE0 has a moment of about 5 μB, but the structure was found with 3.", "The highest top in cell 4 is the highest point of a pull or a band, as no saddle converged, so it's rough.", "In cell 4 the single points put the barrier far from the search's own, so an electronic state probably differs."]}, "run_times": ["further relaxations at one charge, in r²SCAN at the searches' cutoff, in our DFT code, 4 runs (133 atoms): 135 to 192 s each on one H200.", "a stretch of the search for hops, in r²SCAN at the searches' cutoff, in our DFT code, 11 runs (133 atoms): 600 to 2,482 s each on one H200.", "searches for saddles and their ends with a learned potential, and not DFT, 8 runs (133 atoms): 494 to 916 s each on one shared H100.", "saddles from proposed paths, in r²SCAN at the searches' cutoff, in our DFT code, 4 runs (133 atoms): 496 to 538 s each on one H200.", "single points in r²SCAN, with the search for lower states, in our DFT code, 14 runs (132 to 133 atoms): 57 to 875 s each on 8 vCPUs (AMD EPYC, Intel Xeon).", "single points in r²SCAN, then r²SCAN+rVV10, then PBEsol, with the search for lower states, in our DFT code, 11 runs (133 atoms): 189 to 396 s each on 8 vCPUs (AMD EPYC).", "single points in HSE06, then DD-PBE0, with the search for lower states, in our DFT code, 11 runs (133 atoms): 30 to 53 s each on one H200.", "relaxations of the film with the guest taken out, in r²SCAN at the searches' cutoff, in our DFT code, 4 runs (132 atoms): 266 to 356 s each on 4 vCPUs (AMD EPYC).", "bands that could complete a lower chain, in r²SCAN at the searches' cutoff, in our DFT code, 3 runs (133 atoms): 59 to 131 s each on one H100."]}